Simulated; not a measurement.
{"formula": "Sr2Si", "space_group": "Pnma", "property": "Seebeck coefficient against doping and temperature", "of": {"carriers": "electrons"}, "method": {"name": "Boltzmann equation at a constant relaxation time, on HSE06's bands with spin–orbit coupling, as our own script fitted them to its levels and r²SCAN's", "program": "The DFT code and BoltzTraP2 26.3.1", "known_error": "In our tests on 16 doped crystals with gaps under 1 eV in r²SCAN, it missed 66 measured coefficients by 20 μV/K in the median, and nine in ten by under 70."}, "notes": ["BoltzTraP2 interpolated the bands from 264 k-points that symmetry leaves distinct, and misses further points near the edges by about 1 meV.", "Each mass is that of one parabolic band with as many electrons and the same conductivity or Seebeck coefficient. Those are of the electrons alone, and count the undoped crystal's own among them.", "The values without an axis are for grains of all orientations side by side.", "While one sign of carrier conducts, the coefficient depends on how the relaxation time changes with energy, and not on its length. The second set of values has scattering in proportion to the density of states, which in doped crystals missed measurements by more, nearly always falling short, and sometimes had the wrong sign.", "Doping only moves the Fermi level in the static crystal's bands, which is crude at 10²¹ per cm³. Phonon drag and polarons are left out, and whether the crystal can be so doped or so heated isn't calculated."], "caution": "Some of these results are doubtful; see the notes after them.", "structure": {"cell": {"a": 8.132, "b": 5.142, "c": 9.58}, "sites": [["Sr", "4c", 0.0187, 0.25, 0.1739], ["Sr", "4c", 0.1506, 0.25, 0.5785], ["Si", "4c", 0.2532, 0.25, 0.8985]], "relaxed_in": "r²SCAN", "starting_structure": "a measured one from the Crystallography Open Database"}, "values": {"net_doping_per_cm3": [1e+18, 1e+19, 1e+20, 1e+21], "seebeck_coefficient_microvolt_per_K": {"300 K": [-349, -165, -48, -42], "600 K": [-444, -253, -108, -79], "900 K": [-438, -330, -174, -106]}, "seebeck_coefficient_with_scattering_by_density_of_states_microvolt_per_K": {"300 K": [-296, -120, -17, -4], "600 K": [-384, -193, -37, 26], "900 K": [-414, -245, -71, 31]}, "seebeck_coefficient_by_axis_microvolt_per_K": {"a": {"300 K": [-350, -166, -49, -59], "600 K": [-448, -257, -119, -100], "900 K": [-385, -346, -199, -127]}, "b": {"300 K": [-348, -163, -45, -37], "600 K": [-440, -247, -99, -67], "900 K": [-447, -318, -159, -89]}, "c": {"300 K": [-354, -171, -56, -36], "600 K": [-458, -266, -124, -80], "900 K": [-468, -351, -194, -117]}}, "conductivity_over_relaxation_time_1e18_per_ohm_m_s": {"300 K": [0.1, 0.98, 7.7, 40], "600 K": [0.09, 0.88, 7.1, 38], "900 K": [0.1, 0.74, 6.2, 36]}, "conductivity_over_relaxation_time_by_axis_1e18_per_ohm_m_s": {"a": {"300 K": [0.055, 0.53, 4.3, 31], "600 K": [0.05, 0.49, 4.1, 31], "900 K": [0.061, 0.43, 3.8, 29]}, "b": {"300 K": [0.2, 1.9, 14, 61], "600 K": [0.17, 1.7, 13, 58], "900 K": [0.18, 1.4, 11, 53]}, "c": {"300 K": [0.048, 0.48, 4.4, 27], "600 K": [0.046, 0.46, 4.2, 27], "900 K": [0.055, 0.41, 3.8, 25]}}, "undoped_seebeck_coefficient_microvolt_per_K": {"600 K": -362, "900 K": -310}, "undoped_seebeck_coefficient_with_scattering_by_density_of_states_microvolt_per_K": {"600 K": -687, "900 K": -461}, "undoped_seebeck_coefficient_by_axis_microvolt_per_K": {"a": {"600 K": 23, "900 K": -129}, "b": {"600 K": -506, "900 K": -369}, "c": {"600 K": -472, "900 K": -360}}, "undoped_conductivity_over_relaxation_time_1e18_per_ohm_m_s": {"600 K": 0.002, "900 K": 0.055}, "undoped_conductivity_over_relaxation_time_by_axis_1e18_per_ohm_m_s": {"a": {"600 K": 0.0016, "900 K": 0.039}, "b": {"600 K": 0.0035, "900 K": 0.096}, "c": {"600 K": 0.00097, "900 K": 0.029}}, "undoped_carriers_of_each_sign_per_cm3": {"600 K": 1.7e+16, "900 K": 5.9e+17}, "fermi_level_above_the_conduction_band_bottom_eV": {"300 K": [-0.04, 0.04, 0.21, 0.47], "600 K": [-0.14, -0.01, 0.18, 0.46], "900 K": [-0.25, -0.09, 0.14, 0.43]}, "conductivity_mass_in_electron_masses": {"300 K": [0.28, 0.29, 0.36, 0.71], "600 K": [0.31, 0.32, 0.39, 0.73], "900 K": [0.38, 0.38, 0.46, 0.79]}, "seebeck_mass_in_electron_masses": {"300 K": [0.32, 0.33, 0.35, 1.4], "600 K": [0.34, 0.35, 0.42, 1.4], "900 K": [0.42, 0.43, 0.55, 1.3]}, "highest_power_factor_over_relaxation_time_1e10_W_per_m_K2_s": {"300 K": 7.4, "600 K": 24, "900 K": 40}, "doping_at_that_power_factor_per_cm3": {"300 K": 7e+20, "600 K": 1e+21, "900 K": 1e+21}, "seebeck_coefficient_at_that_power_factor_microvolt_per_K": {"300 K": -48, "600 K": -79, "900 K": -106}, "with_a_coefficient_of_at_least_100_microvolt_per_K": {"highest_power_factor_over_relaxation_time_1e10_W_per_m_K2_s": {"300 K": 2.7, "600 K": 8.9}, "doping_at_that_power_factor_per_cm3": {"300 K": 1e+19, "600 K": 1e+20}, "seebeck_coefficient_at_that_power_factor_microvolt_per_K": {"300 K": -139, "600 K": -100}}, "gap_of_these_bands_eV": 0.83}, "ground_state": {"method": "r²SCAN", "program": "dft", "energy_above_hull_meV_per_atom": 0, "magnetic_order": "none"}, "notes_on_the_results": {"notes": ["The bands are r²SCAN's, corrected by a fit to HSE06's own levels at 73 k-points. Near the edges the fit misses a point that is left out of it by about 14 meV, on average.", "The bands have a gap of 0.83 eV, against a gap of 0.62 eV in r²SCAN with spin–orbit coupling. HSE06 was made self-consistent on a thin k-mesh, which can widen a narrow gap by about 0.05 eV.", "Within 0.3 eV of their bottom, the conduction bands have minima at Γ (one valley). Near the valence band's top the fit misses one of HSE06's own levels by 37 meV.", "The undoped crystal's own electrons and holes change the coefficient by 10 μV/K or more up to 10¹⁸ per cm³ at 900 K, and the second set's often at heavier doping and lower temperature too. Those values hang on the gap, and on giving electrons and holes the same relaxation time.", "The undoped values hang on the gap, and the coefficient above all on the assumption that electrons and holes have the same relaxation time. At 600 K they hold only for a perfect crystal, since a real one's defects can outnumber so few carriers. At 300 K the gap is too wide for the sums to give them.", "The highest power factor is sought among the dopings of 10¹⁷ to 10²¹ per cm³ that give the coefficient the carriers' own sign, and leave the Fermi level within 0.5 eV of the gap. At 600 and 900 K it is still rising at one of those limits. At 300 and 600 K its coefficient is under 100 μV/K in size, so the carriers' own conduction of heat would leave a poor thermoelectric.", "The remaining notes are on the crystal's structure and ground state.", "At its size, the gap in r²SCAN is typically 20 to 40% too narrow, by our tests, and can be under half the real one."]}, "run_times": {"this_property": ["r²SCAN+SOC single point with band energies, 7 runs (12 atoms, 54 k-points): from 12 s (bands at 6 k-points) to 44 s (bands at 77 k-points) on 16 vCPUs (AMD EPYC), summing to 3.1 min.", "Gaussian-process model of a hybrid's correction to the bands, 4 runs: 2 to 4 s each on 4 vCPUs (Intel Xeon), summing to 11 s.", "HSE06+SOC single point with band energies, 3 runs (12 atoms, 8 k-points, light settings): from 2.9 min (bands at 20 k-points) to 4.6 min (bands at 27 k-points) on 16 vCPUs (AMD EPYC), summing to 12 min.", "BoltzTraP2, band interpolation and Boltzmann transport (12 atoms, 15 bands, 264 irreducible k-points): 12 s on 4 vCPUs (Intel Xeon).", "BoltzTraP2, band interpolation and search for valleys (12 atoms, 15 bands, 264 irreducible k-points): 6 s on 4 vCPUs (Intel Xeon).", "Together these used 4.0 vCPU-hours."]}}